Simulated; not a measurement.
{"material": "amorphous In₆₆Zn₁₈W₁₆ oxide", "family": "amorphous oxide semiconductors", "design": {"base": "In", "second": "Zn", "second_percent": 18, "third": "W", "third_percent": 16, "fourth": null, "fourth_percent": 0}, "nominal_atomic_percent": {"In": 24.91, "O": 62.26, "W": 6.04, "Zn": 6.79}, "method": "One cell of this glass, which learned potentials quenched from the melt and DFT then relaxed. One cell's values scatter about the glass's. Springs kept the hot anions from pairing. So fast a quench leaves more disorder than a real glass has, and the composition may really crystallise or unmix. VASP then calculated the cells in r²SCAN+rVV10 at one k-point, without spin. A cell counts as relaxed if no force is over 0.15 eV/Å. A learned potential proposes how the ions follow a strain or a field, and directions in which it slides are pinned. That can leave one cell's modulus a fifth too high. The moduli are Voigt's averages, an upper bound. Neighbours are counted within 1.32 times the cation's usual distance to its three nearest anions, and their means are over the cations. The mean bond length averages each kind of bond's median. The formation energy is from the elements' crystals and molecules, whose runs had their own cutoff and k-meshes, with no correction. The electrons' responses are plain r²SCAN's. ε∞ is from our DFT code, by perturbation theory on a 3×3×3 mesh, with the cells as VASP had relaxed them. The ions' part of κ is VASP's, with Born charges from a finite field at one k-point. The spectrum is VASP's, of independent electrons on a 3×3×3 mesh, with the empty bands raised by HSE06's shift. Tauc's line is fitted where α is 30,000 to 200,000 per cm, and no gap is given where it ends well below the cells' lowest transitions. The index is at 633 nm, from our DFT code's ε∞, with that spectrum's dispersion.", "check_against_measurements": {"summary": "Against measurements on dense films and bulk glasses of oxides and oxynitrides, this method's mean error, and its root-mean-square error in a change, were: density 1% low and 5% (45 cases); Young's modulus 18% low and 21% (29 cases); index 1% high and 3% (34 cases); dielectric constant κ 3% low and 37% (76 cases); Tauc gap 13% low and 23% (31 cases, and 1 with no value). Over amorphous materials of all sorts, they were 1% high and 2% for 50 bond lengths, and 1% high and 13% for 53 coordination numbers. No formation energy or thermal conductivity was compared. Those cases had ε∞ from VASP's finite field at one k-point, so the index and κ with our DFT code's ε∞ haven't been compared with measurements.", "properties": {"density": {"bar": "met", "least_change_taken_as_resolved": "12%"}, "Young's modulus": {"bar": "missed, with an error in a change of 21% (23% among films), against a bar of 11% and 64% for predicting no change", "least_change_taken_as_resolved": "26%"}, "refractive index": {"bar": "missed, with an error in a change of 4.1% among films, against a bar of 3.5% and 19% for predicting no change", "least_change_taken_as_resolved": "7%"}, "dielectric constant κ": {"bar": "missed, with an error in a change of 37% (45% among films), against a bar of 15% and 90% for predicting no change", "least_change_taken_as_resolved": "57%"}, "mean bond length": {"bar": "missed, with an error in a change of 2.7% among films, against a bar of 2% and 22% for predicting no change", "least_change_taken_as_resolved": "4%"}, "mean coordination number": {"bar": "missed, with an error in a change of 13% (15% among films), against a bar of 10% and 69% for predicting no change", "least_change_taken_as_resolved": "17%"}}}, "atoms_in_the_cell": {"In": 26, "O": 64, "W": 6, "Zn": 7}, "density_g_per_cm3": 6.717, "youngs_modulus_gpa": 88.268, "mean_coordination": 5.231, "mean_bond_length_angstrom": 2.071, "formation_energy_ev_per_atom": -1.848, "static_dielectric_constant": 17.14, "refractive_index": 2.135, "tauc_gap_ev": 2.919, "bulk_modulus_gpa": 88.224, "shear_modulus_gpa": 33.103, "electronic_dielectric_constant": 4.326, "hse06_gap_between_levels_at_gamma_ev": 2.898, "failures": [], "structure_from_the_learned_potential": {"cubic_cell_side_angstrom": 11.167, "positions_angstrom": {"In": [[2.859, 8.131, 3.399], [10.918, 8.497, 1.35], [3.292, 8.722, 0.415], [4.989, 10.982, 1.716], [9.682, 6.248, 9.742], [5.656, 2.641, 3.935], [8.222, 0.83, 1.723], [1.111, 0.588, 7.355], [4.675, 0.521, 6.229], [1.246, 4.352, 8.018], [4.912, 5.955, 0.78], [3.549, 0.17, 9.423], [3.844, 3.738, 9.892], [5.474, 8.098, 6.464], [6.451, 6.139, 9.001], [7.069, 10.036, 4.505], [8.625, 1.441, 5.513], [5.595, 6.229, 3.911], [2.635, 2.863, 1.847], [1.673, 2.894, 5.177], [8.225, 4.319, 1.364], [7.402, 7.784, 1.547], [9.046, 9.573, 7.289], [2.025, 6.818, 5.925], [0.648, 8.684, 9.0], [9.152, 3.42, 8.774]], "O": [[11.127, 10.247, 10.808], [0.423, 0.404, 5.281], [10.138, 1.242, 1.064], [9.071, 10.578, 5.27], [3.64, 3.04, 7.872], [8.973, 4.463, 10.636], [4.484, 1.723, 2.417], [0.02, 10.007, 7.408], [1.471, 1.663, 0.604], [7.5, 8.635, 6.259], [1.367, 6.585, 3.991], [1.697, 7.982, 1.589], [1.387, 4.921, 1.785], [9.769, 8.219, 8.766], [6.523, 1.066, 5.094], [7.862, 5.215, 7.856], [3.816, 2.257, 5.399], [0.13, 7.192, 10.71], [10.039, 4.138, 2.321], [5.599, 4.823, 10.273], [0.172, 4.37, 4.518], [7.327, 2.463, 9.051], [0.765, 2.575, 6.995], [2.582, 9.206, 9.608], [1.932, 4.448, 9.929], [1.515, 0.795, 9.421], [4.047, 4.006, 0.979], [7.329, 0.536, 10.888], [3.086, 11.123, 7.388], [8.949, 9.039, 0.991], [5.277, 7.896, 8.548], [5.166, 9.873, 5.381], [7.495, 9.83, 9.126], [10.923, 9.814, 3.124], [6.086, 3.538, 6.683], [4.187, 6.737, 2.551], [5.613, 8.035, 0.5], [8.849, 3.192, 6.574], [1.651, 9.054, 5.022], [1.7, 7.037, 7.917], [4.52, 5.587, 7.563], [3.54, 9.736, 2.283], [4.353, 1.833, 10.493], [3.337, 6.745, 10.731], [2.37, 4.709, 6.224], [8.459, 0.506, 7.71], [6.866, 10.627, 2.475], [3.95, 7.347, 5.212], [6.806, 5.74, 1.971], [7.809, 7.087, 10.382], [10.278, 1.765, 9.594], [9.072, 1.581, 3.514], [4.65, 10.329, 10.9], [1.364, 2.251, 3.28], [7.306, 3.927, 4.418], [6.534, 6.143, 5.79], [10.246, 8.36, 5.518], [9.159, 5.739, 5.335], [4.599, 4.447, 4.62], [7.164, 7.967, 3.643], [10.506, 4.935, 8.358], [5.576, 0.415, 8.293], [10.199, 6.771, 2.597], [7.026, 2.65, 1.748]], "W": [[7.861, 4.736, 5.972], [0.164, 5.4, 3.052], [0.0, 9.828, 4.871], [4.402, 4.087, 6.564], [7.188, 0.681, 9.067], [0.166, 0.907, 10.78]], "Zn": [[10.679, 2.252, 2.792], [8.595, 7.536, 4.915], [3.372, 7.373, 8.877], [8.746, 8.95, 10.277], [5.951, 9.054, 10.044], [5.473, 2.558, 0.685], [1.593, 5.956, 0.036]]}}, "structure_relaxed_by_dft": {"cubic_cell_side_angstrom": 11.125, "positions_angstrom": {"In": [[2.84, 8.126, 3.385], [10.874, 8.464, 1.345], [3.279, 8.671, 0.395], [4.952, 10.945, 1.691], [9.619, 6.222, 9.699], [5.694, 2.636, 3.862], [8.193, 0.787, 1.715], [1.081, 0.612, 7.34], [4.647, 0.529, 6.182], [1.262, 4.423, 7.98], [4.901, 5.932, 0.788], [3.547, 0.173, 9.36], [3.833, 3.744, 9.847], [5.449, 8.072, 6.43], [6.417, 6.116, 8.972], [7.029, 10.006, 4.488], [8.613, 1.425, 5.511], [5.577, 6.207, 3.894], [2.628, 2.855, 1.858], [1.653, 2.874, 5.171], [8.188, 4.298, 1.366], [7.394, 7.764, 1.546], [9.009, 9.529, 7.266], [1.974, 6.817, 5.886], [0.645, 8.627, 8.959], [9.172, 3.386, 8.744]], "O": [[11.113, 10.167, 10.778], [0.385, 0.449, 5.272], [10.108, 1.215, 1.068], [9.056, 10.514, 5.23], [3.641, 3.018, 7.841], [8.957, 4.426, 10.605], [4.462, 1.709, 2.413], [0.016, 9.97, 7.374], [1.495, 1.615, 0.623], [7.464, 8.616, 6.231], [1.295, 6.607, 3.96], [1.691, 7.927, 1.567], [1.366, 4.899, 1.798], [9.721, 8.177, 8.732], [6.506, 1.065, 5.075], [7.862, 5.239, 7.838], [3.794, 2.281, 5.392], [0.114, 7.157, 10.672], [9.987, 4.096, 2.334], [5.621, 4.775, 10.26], [0.181, 4.346, 4.511], [7.316, 2.477, 8.983], [0.756, 2.611, 7.008], [2.576, 9.141, 9.539], [1.902, 4.401, 9.914], [1.523, 0.79, 9.389], [4.038, 3.993, 0.987], [7.278, 0.562, 10.852], [3.056, 11.078, 7.332], [8.91, 9.076, 1.013], [5.27, 7.883, 8.515], [5.118, 9.833, 5.334], [7.49, 9.818, 9.092], [10.905, 9.779, 3.117], [6.085, 3.555, 6.657], [4.15, 6.713, 2.549], [5.584, 8.019, 0.527], [8.834, 3.192, 6.558], [1.651, 9.044, 5.032], [1.665, 6.944, 7.893], [4.48, 5.55, 7.6], [3.483, 9.728, 2.259], [4.344, 1.833, 10.435], [3.334, 6.688, 10.675], [2.388, 4.71, 6.165], [8.432, 0.512, 7.652], [6.818, 10.564, 2.461], [3.915, 7.312, 5.206], [6.781, 5.721, 1.977], [7.773, 7.076, 10.38], [10.222, 1.697, 9.555], [9.018, 1.565, 3.504], [4.624, 10.287, 10.842], [1.377, 2.191, 3.284], [7.315, 3.927, 4.39], [6.491, 6.12, 5.786], [10.232, 8.304, 5.518], [9.141, 5.727, 5.291], [4.615, 4.413, 4.572], [7.128, 7.943, 3.63], [10.467, 4.94, 8.313], [5.554, 0.42, 8.234], [10.086, 6.742, 2.546], [6.991, 2.629, 1.776]], "W": [[7.842, 4.729, 5.96], [0.122, 5.381, 3.047], [11.112, 9.81, 4.874], [4.385, 4.072, 6.52], [7.162, 0.696, 9.021], [0.183, 0.874, 10.755]], "Zn": [[10.651, 2.208, 2.801], [8.587, 7.523, 4.868], [3.372, 7.3, 8.816], [8.736, 8.942, 10.254], [5.944, 9.026, 10.015], [5.47, 2.549, 0.66], [1.578, 5.93, 0.054]]}}, "run_times": ["r²SCAN response to a field in our DFT code, 4 runs (98 to 103 atoms): 29 to 35 s each on one H100."]}